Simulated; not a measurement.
{"formula": "LaPt6Ga4", "space_group": "P-6m2", "property": "relaxed structure and formation energy", "method": {"name": "r²SCAN", "program": "our DFT code", "known_error": "On alloys and other crystals with few anions or none in our tests, it missed measured formation enthalpies by 0.05 eV per atom and volumes by 1.5% on average. Its competing phases and elements may have used any of our builds. Put on one zero, their energies agreed within 0.13 meV per atom in nine of ten, but about one magnetic run in fifty ended in another state."}, "notes": ["A learned potential took the relaxation's first steps, and DFT finished it. No distortion of lower symmetry was looked for, except any that an order of spins or orbitals brings, so the crystal may be unstable against one.", "The values with spin–orbit coupling rest on a further run, with no atom moved. All the others leave it out. In our tests on six compounds, our DFT code and VASP differed by 0.01 eV per atom on average in the coupling's effect on the formation energy.", "The hull is built from a list of measured and predicted phases of these elements, in the same method. Most of those were relaxed by a learned potential and then loosely by DFT, which in a few left the potential's cell as it was.", "In our tests the cohesive energies of 22 transition metals missed by 0.4 eV per atom on average, and a compound carries its elements' errors in proportion.", "The states at the Fermi level are averaged over about 0.1 eV.", "A label such as Pt1 counts that element's sites, in the structure's order.", "The formation energy is relative to double hcp La, fcc Pt and α-Ga.", "Our list of phases has no other structure of this formula, so none was compared."], "structure": {"cell": {"a": 7.318, "c": 3.973}, "sites": [["La", "1a", 0, 0, 0], ["Pt", "3j", 0.5333, 0.4667, 0], ["Pt", "3k", 0.1982, 0.8018, 0.5], ["Ga", "1c", "1/3", "2/3", 0], ["Ga", "3k", 0.8003, 0.1997, 0.5]], "relaxed_in": "r²SCAN", "before_relaxation": {"source": "a calculated one from the Alexandria database", "space_group": "P-6m2", "cell": {"a": 7.389, "c": 3.991}, "sites": [["La", "1a", 0, 0, 0], ["Pt", "3j", 0.5333, 0.4667, 0], ["Pt", "3k", 0.1972, 0.8028, 0.5], ["Ga", "1c", "1/3", "2/3", 0], ["Ga", "3k", 0.8005, 0.1995, 0.5]]}}, "values": {"formation_energy_eV_per_atom": -0.872, "energy_above_hull_meV_per_atom": 0, "cohesive_energy_eV_per_atom": 5.36, "band_gap_eV": 0.0, "states_at_fermi_level_per_eV_per_atom": 0.46, "unenhanced_sommerfeld_coefficient_mJ_per_K2_per_mol_of_atoms": 1.08, "density_g_per_cm3": 14.32, "volume_Å3_per_atom": 16.75, "magnetic_order": "none", "formation_energy_with_spin_orbit_eV_per_atom": -0.837, "band_gap_with_spin_orbit_eV": 0.0, "states_at_fermi_level_with_spin_orbit_per_eV_per_atom": 0.44, "dimensions_of_bonding": 3, "is_polar": false, "nearest_neighbours_Å": {"Pt–Ga": 2.52, "La–Pt": 3.2}, "neighbours": {"La": "6 Pt at 3.20 Å, 6 Ga at 3.22 Å and 2 La at 3.97 Å [6 more Pt at 3.68 Å]", "Pt1": "5 Ga (1 at 2.53 and 4 at 2.61 Å) and 6 Pt (2 at 2.93 and 4 at 2.99 Å)", "Pt2": "4 Ga (2 at 2.52 and 2 at 2.62 Å), 6 Pt (2 at 2.97 and 4 at 2.99 Å) and 2 La at 3.20 Å [distorted cuboctahedron]", "Ga1": "9 Pt (3 at 2.53 and 6 at 2.62 Å) [tricapped trigonal prism]", "Ga2": "6 Pt (2 at 2.52 and 4 at 2.61 Å), 2 Ga at 2.93 Å and 2 La at 3.22 Å"}, "lowest_mixture_of_other_formulas": [{"formula": "PtGa", "space_group": "P6_3/mmc", "share_of_atoms": 0.455, "formation_energy_eV_per_atom": -0.708, "structure_is_from": "Alexandria"}, {"formula": "LaPt4Ga", "space_group": "Cmmm", "share_of_atoms": 0.273, "formation_energy_eV_per_atom": -0.981, "structure_is_by_analogy": true}, {"formula": "LaPt3Ga2", "space_group": "P6/mmm", "share_of_atoms": 0.273, "formation_energy_eV_per_atom": -1.013, "structure_is_from": "the Materials Project"}], "energy_above_that_mixture_meV_per_atom": -6}, "notes_on_the_results": {"notes": ["The relaxed crystal is itself among the listed phases, one from Alexandria.", "No lower state came from starting with parallel spins."]}, "run_times": {"relaxation_and_ground_state": ["The learned potential PET-MAD, first guess at the structure, which DFT may not use (11 atoms): 12 s on 4 vCPUs (AMD EPYC).", "Our DFT code, r²SCAN single point, 5 runs (11 atoms): from 11 s (225 k-points, light settings) to 22 s (637 k-points) on 4 vCPUs (AMD EPYC), summing to 80 s.", "Our DFT code, r²SCAN relaxation (11 atoms, 250 k-points, 5 steps): 14 s on 16 vCPUs (AMD EPYC).", "Our DFT code, r²SCAN single point with band energies (11 atoms, 270 k-points, bands at 128 k-points): 13 s on 16 vCPUs (AMD EPYC).", "Our DFT code, r²SCAN single point with density of states (11 atoms, 128 k-points, 1,024-point k-mesh for the density of states): 21 s on 4 vCPUs (AMD EPYC).", "Our DFT code, r²SCAN+SOC single point with density of states (11 atoms, 128 k-points, 1,024-point k-mesh for the density of states): 28 s on 16 vCPUs (AMD EPYC).", "Together these used 22 vCPU-minutes."]}}